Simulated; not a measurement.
{"formula": "C17H14NOP", "space_group": "P-1", "property": "effective masses", "method": {"name": "r²SCAN+rVV10 without spin–orbit coupling or phonons, as the bare bands' conductivity masses, averaged over each edge's carriers at 300 K", "program": "The DFT code and BoltzTraP2 26.3.1"}, "notes": ["A carrier's mass is the harmonic mean over directions.", "The distance to the next band is the least at one k-point, among the states within 0.1 eV of the edge.", "Values are capped at 50 mₑ. A heavier mass is only rough, and the interpolation's noise can make it far too light.", "Coordinates of k are in the reciprocal axes of the conventional cell.", "The remaining notes are on the crystal's structure and ground state.", "In a crystal of molecules, the gap in r²SCAN+rVV10 was typically 35 to 45% narrower than by G₀W₀ in our tests."], "structure": {"cell": {"a": 8.081, "b": 8.966, "c": 10.258, "alpha": 71.32, "beta": 74.7, "gamma": 79.04}, "sites": [["C", "2i", 0.0251, 0.2306, 0.3931], ["C", "2i", 0.0723, 0.3378, 0.1407], ["C", "2i", 0.0787, 0.8476, 0.1841], ["C", "2i", 0.0769, 0.7184, 0.8579], ["C", "2i", 0.1126, 0.6849, 0.2407], ["C", "2i", 0.1242, 0.3144, 0.2664], ["C", "2i", 0.124, 0.827, 0.6057], ["C", "2i", 0.1759, 0.801, 0.731], ["C", "2i", 0.1988, 0.9307, 0.0729], ["C", "2i", 0.2692, 0.604, 0.1883], ["C", "2i", 0.2935, 0.4598, 0.5094], ["C", "2i", 0.3172, 0.4093, 0.649], ["C", "2i", 0.3357, 0.3525, 0.4326], ["C", "2i", 0.3531, 0.8511, 0.0179], ["C", "2i", 0.3879, 0.6886, 0.0765], ["C", "2i", 0.3842, 0.2574, 0.7071], ["C", "2i", 0.436, 0.1469, 0.626], ["H", "2i", 0.0426, 0.0897, 0.775], ["H", "2i", 0.0172, 0.6201, 0.325], ["H", "2i", 0.0626, 0.21, 0.4919], ["H", "2i", 0.1155, 0.6995, 0.956], ["H", "2i", 0.1489, 0.4012, 0.0409], ["H", "2i", 0.1696, 0.0573, 0.0285], ["H", "2i", 0.1995, 0.8918, 0.506], ["H", "2i", 0.2436, 0.5806, 0.4634], ["H", "2i", 0.2918, 0.8453, 0.731], ["H", "2i", 0.2811, 0.4936, 0.7106], ["H", "2i", 0.4061, 0.2175, 0.813], ["H", "2i", 0.4447, 0.9132, 0.9279], ["H", "2i", 0.4382, 0.121, 0.4329], ["H", "2i", 0.5075, 0.6259, 0.0329], ["P", "2i", 0.3265, 0.3903, 0.2482], ["O", "2i", 0.4921, 0.9911, 0.3332], ["N", "2i", 0.4031, 0.202, 0.4921]], "relaxed_in": "r²SCAN+rVV10", "starting_structure": "a measured one from the Crystallography Open Database"}, "values": {"electron_mass_mₑ": 5.3, "electron_masses_by_direction_mₑ": {"at 5° from b": 2.3, "at 18° from c": 11, "at 11° from the normal to the bc plane": 24}, "electron_density_of_states_mass_mₑ": 6.1, "effective_density_of_conduction_states_at_300_K_per_cm3": 3.8e+20, "conduction_bottom_at": "zone-boundary point k = (0.5, 0, 0)", "distance_to_the_next_conduction_band_eV": 0.18, "hole_mass_mₑ": 6.6, "hole_masses_by_direction_mₑ": {"at 10° from a": 2.9, "at 2° from b": 11, "at 3° from the normal to the ab plane": "over 50"}, "hole_density_of_states_mass_mₑ": 8.4, "effective_density_of_valence_states_at_300_K_per_cm3": 6.1e+20, "valence_top_at": "near k = (0.03, 0.25, 0.43)", "distance_to_the_next_valence_band_eV": 0.0}, "ground_state": {"method": "r²SCAN+rVV10", "program": "dft", "energy_above_hull_meV_per_atom": 213, "magnetic_order": "none"}, "notes_on_the_results": {"notes": ["Holes, whose edge lies at a point near k = (0.03, 0.25, 0.43): 2.90 mₑ at 10° from a, 10.7 at 2° from b and 57 at 3° from the normal to the ab plane, with a harmonic mean of 6.58. Their density-of-states mass, with all bands and valleys, is 8.36 mₑ. At the edge's own wavevector, the next band lies 0.09 eV lower. Among the states within 0.1 eV of the edge, that vertical distance falls to zero."], "on_the_method": {"known_error": "We have no test on crystals of molecules or on bands as narrow as its electrons' and holes', whose masses depend strongly on the functional, and whose real carriers often hop as small polarons."}}, "run_times": {"this_property": ["r²SCAN+rVV10 single point with band energies, 6 runs (68 atoms, 18 k-points): from 7 s (bands at 2 k-points) to 49 s (bands at 320 k-points) on 16 vCPUs (AMD EPYC), summing to 2.8 min.", "BoltzTraP2, band interpolation and Boltzmann transport (68 atoms, 6 bands, 426 irreducible k-points): 4 s on 4 vCPUs (AMD EPYC).", "Together these used 45 vCPU-minutes."]}}